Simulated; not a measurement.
{"formula": "Am(IO3)3", "space_group": "P2_1/c", "property": "refractive index and optical absorption", "method": {"name": "r²SCAN by independent particles, moved to HSE06's gap, without excitons, local fields, phonons or spin–orbit coupling", "program": "dft", "known_error": "We have no test on magnets, and in our tests on 54 other crystals with direct gaps over 1.2 eV, it missed the refractive index measured below the gap by 3% on average."}, "notes": ["Spin–orbit coupling, which is left out, splits a partly filled f shell, and may change the gap and this spectrum markedly.", "The onsets share the error of HSE06's gap. We have no test on such magnets, and in our tests on four magnetic dioxides of actinides HSE06 missed the measured gap by 0.3 eV on average.", "The remaining notes are on the crystal's structure and ground state.", "Nearly all the compounds of Am from which the hull is built are copies of like elements' compounds, so a missing competing phase is likelier than usual.", "A partly filled 5f shell has several states in r²SCAN, and a calculation can end in one that is up to 0.1 eV per atom above the lowest, with another gap and another ranking of the magnetic orders. In our tests against measurement, r²SCAN bound trivalent americium too weakly, by about 0.8 eV for each Am atom, and tetravalent by 0.4. So it can make americium divalent where it really isn't.", "The ground state's moments on americium are the spins alone, without the orbital moments that spin–orbit coupling brings. In trivalent americium, the usual kind, the orbital moment cancels the spin, so americium may really have no moment.", "r²SCAN puts the filled 5f levels of americium too high and the empty ones too low, so the real gap may be much wider than r²SCAN's, as it was by 1.5 to 2 eV in our tests of three dioxides.", "The ground state's band edges weren't searched for again with spin–orbit coupling, so its gap with that may be too wide. The ground state's two gaps alone don't show whether spin–orbit coupling has inverted the bands.", "With spin–orbit coupling a gap in r²SCAN is usually too narrow, unless the bands are inverted, so it needn't be nearer the real one than the gap without.", "r²SCAN can choose the wrong magnetic order, or give one to a crystal that really has none."], "caution": "Some of these results are doubtful; see the notes after them.", "structure": {"cell": {"a": 7.242, "b": 8.634, "c": 13.559, "beta": 99.94}, "sites": [["Am", "4e", 0.1758, 0.2421, 0.1444], ["I", "4e", 0.1727, 0.7077, 0.1129], ["I", "4e", 0.2696, 0.0184, 0.8902], ["I", "4e", 0.3268, 0.5422, 0.8597], ["O", "4e", 0.0228, 0.523, 0.3855], ["O", "4e", 0.0282, 0.1725, 0.4838], ["O", "4e", 0.148, 0.6898, 0.8257], ["O", "4e", 0.1613, 0.5307, 0.1838], ["O", "4e", 0.2409, 0.2051, 0.8269], ["O", "4e", 0.3207, 0.0729, 0.0206], ["O", "4e", 0.3381, 0.029, 0.2348], ["O", "4e", 0.3611, 0.6623, 0.046], ["O", "4e", 0.4748, 0.1694, 0.6325]], "relaxed_in": "r²SCAN", "starting_structure": "a measured one from the Crystallography Open Database"}, "values": {"refractive_index_at_long_wavelengths": 1.89, "electronic_permittivity": 3.57, "refractive_index_at_589_nm": 1.92, "refractive_index_at_589_nm_by_polarisation": {"along b": 1.88, "at 35° from c": 1.92, "at 44° from a": 1.97}, "birefringence_at_long_wavelengths": 0.086, "birefringence_at_589_nm": 0.092, "abbe_number": 39, "onset_of_direct_absorption_at_1_per_μm_eV": 3.49, "onset_above_band_gap_eV": 0.06, "onset_of_direct_absorption_at_10_per_μm_eV": 5.55, "direct_absorption_at_589_nm_per_μm": 0, "efficiency_of_an_ideal_solar_cell_0.5_μm_thick_by_direct_absorption_percent": 0.9}, "ground_state": {"method": "r²SCAN", "program": "dft", "energy_above_hull_meV_per_atom": 0, "magnetic_order": "ferromagnetic", "kind_of_order_is_decided_in_this_method": false}, "notes_on_the_results": {"notes": ["Every transition is moved up by 2.75 eV, which makes the least direct gap 3.46 eV, as in HSE06. The band gap in HSE06 is 3.43 eV, and without phonons nothing is absorbed between the two.", "The transition across r²SCAN's least direct gap, at Γ, is forbidden or nearly so: its Kane energy 2|p|²/m is under 0.01 eV. No transition at that point up to 3.0 eV higher has a mean Kane energy of 1 eV.", "The polarisations' onsets lie close together: their spread, from where one reaches 1 per μm to where all do, is 0.01 eV.", "Up to 10 eV, the mean ε₂, smoothed by 0.1 eV, has peaks of 0.91 at 6.2 eV and 5.3 at 8.4 eV.", "The shift exceeds the gap that it corrects, so the strength of the absorption near the edge is uncertain. Where that absorption is strong, the index is uncertain too, even at long wavelengths. In a magnet one shift for all transitions is crude, and those within an ion's own shell, which colour many such crystals, are missing. With Am, spin–orbit coupling could lower the edge by anything from almost nothing to about 1.2 eV, and no value from this spectrum is corrected for that. If p, d or f levels of Am and I form a band edge, spin–orbit coupling mixes them, which can brighten a weak or forbidden transition, though not one that parity forbids. r²SCAN misplaces the f levels of Am, so the transitions from or to them are unreliable.", "The remaining notes are on the crystal's structure and ground state.", "One structure of this formula that might lie lower, AmI₃O₉ (a second form in space group P2_1/c, with 52 atoms in its primitive cell), went uncalculated, so the energy above the hull may be too low.", "The magnetic order is undecided, since the lowest states are too close to rank with confidence."]}, "run_times": {"this_property": ["HSE06 single point with band energies, 2 runs (52 atoms, 8 k-points, bands at 5 k-points, spin-polarised): 26 to 35 min each on 32 vCPUs (Intel Xeon).", "PBEsol+U single point, 2 runs (52 atoms, 4 k-points, spin-polarised): 2.3 to 3.2 min each on 4 vCPUs (Intel Xeon).", "PBEsol+U search for the lowest filling of the orbitals (52 atoms, 4 k-points, spin-polarised, light settings): 3.9 min on 16 vCPUs (Intel Xeon).", "r²SCAN single point with independent-particle optics, 2 runs (52 atoms, 64 k-points, spin-polarised): 14 min (1 k-point for the optics, 116 empty bands) and 88 min (218 empty bands, k·p interpolation between the k-points) on 16 vCPUs (Intel Xeon).", "Together these used 61 vCPU-hours."]}}